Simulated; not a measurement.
{"formula": "LaZnSi", "space_group": "Pmmm", "property": "electric field gradients and quadrupole couplings", "method": {"name": "r²SCAN", "program": "dft", "known_error": "In our tests on 74 crystals, none a known magnet or with a U, 83 quadrupole couplings lay typically 10% from the measured ones, but small ones can be far off, and in four salts with nearly degenerate d orbitals Fe's Mössbauer splittings were mostly 1.6 to 3 times too large."}, "notes": ["The gradients are for atoms at rest. Vzz is the tensor's principal value of largest size. A coupling is the size of eQVzz/h, for the isotope's tabulated quadrupole moment Q (Stone, IAEA, INDC(NDS)-0833, 2021). A site's number counts its element's sites in the structure's order.", "The gradients are those of the magnetic state, whose order, uneven filling of the orbitals or slight distortion can give a site a gradient or an asymmetry that the structure's symmetry forbids. Where it makes a site's atoms differ, the largest is given. An NQR line leaves out the hyperfine field of that order, which would split it."], "caution": "Some of these results are doubtful; see the notes after them.", "values": {"sites": {"La1": {"Vzz_1e21_V_per_m2": 0.9, "asymmetry": 0.17, "Vzz_axis": "along c", "isotope": "139La", "quadrupole_coupling_size_MHz": 4.47, "highest_NQR_line_MHz": 0.955}, "La2": {"Vzz_1e21_V_per_m2": 2.17, "asymmetry": 0.68, "Vzz_axis": "along a", "isotope": "139La", "quadrupole_coupling_size_MHz": 10.8, "highest_NQR_line_MHz": 2.2}, "Zn": {"Vzz_1e21_V_per_m2": 4.25, "asymmetry": 0.39, "isotope": "67Zn", "quadrupole_coupling_size_MHz": 12.5, "highest_NQR_line_MHz": 3.66}, "Si": {"Vzz_1e21_V_per_m2": 1.74, "asymmetry": 0.47}}}, "structure": {"cell": {"a": 4.206, "b": 4.415, "c": 7.256}, "sites": [["La", "1a", 0, 0, 0], ["La", "1d", 0.5, 0, 0.5], ["Zn", "2r", 0, 0.5, 0.3301], ["Si", "2t", 0.5, 0.5, 0.164]], "relaxed_in": "r²SCAN", "starting_structure": "a calculated one from the Alexandria database"}, "ground_state": {"method": "r²SCAN", "program": "dft", "energy_above_hull_meV_per_atom": 22, "magnetic_order": "ferromagnetic", "kind_of_order_is_decided_in_this_method": false}, "notes_on_the_results": {"notes": ["At La1, a coarser mesh of k-points changes the gradient by 9%.", "At La2, a coarser mesh of k-points changes the gradient by 5%.", "At Zn and Si, a coarser mesh of k-points may change the gradient by up to a quarter, or by 0.04 × 10²¹ V/m² where it is small.", "The remaining notes are on the crystal's structure and ground state.", "The crystal lies 22 meV per atom above another structure of this formula, one built by analogy with a form of LaZnSn, in space group P6_3/mmc.", "DFT often gives a metal weak moments that the real one lacks, so this one's may not be real."]}, "run_times": {"this_property": ["r²SCAN single point with electric field gradients, 2 runs (6 atoms, spin-polarised): 40 s (1,320 k-points) and 98 s (2,912 k-points) on 16 vCPUs (Intel Xeon)."]}}